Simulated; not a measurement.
{"step": "TaHCl4* + H* → TaCl4* + H2*", "face": "Al₃Ta(110)", "about": "Part of a network of reactions for the thermal atomic layer deposition of Al3Ta on itself. The slab was cut from the crystal at rev-vdW-DF2's lattice (a = 3.846, c = 8.550 Å), and is 8.1 Å thick, with its lowest 57% of atoms held and Al outermost. In rev-vdW-DF2 it had the lowest surface energy of 23 endings of 9 low-index faces that aren't polar, each in its smallest cell, at chemical potentials midway between those of the film's equilibria with its two neighbouring solids. In rev-vdW-DF2's tests of this slab with Cl, CO and an adatom, a finer k-mesh than the energies' moved an energy of adsorption by up to 0.01 eV (0.7%), a wider cell (where the site was the same) by 0.01 eV (0.6%), and more held layers by 0.04 eV (2.3%), where the percentages are of those energies' mean size.", "method": "Plane-wave PAW DFT in our DFT code. rev-vdW-DF2 made the structures and vibrations, from starts that learned potentials proposed, and r²SCAN+rVV10, optB88-vdW and RPBE are single points on those structures. optB88-vdW is close kin to rev-vdW-DF2, so their agreement shows little, and RPBE has no dispersion, so it binds large fragments too weakly. A star marks what is adsorbed. Each fragment is alone in its cell on a clean face, where a film that grows is crowded and rough. Energies are electronic, with no zero-point energy unless they say so. The slab is Al66Ta18, with its lowest 48 atoms held, in a cell of 1.40 nm² by 25 Å, with a dipole correction. Its k-mesh is 2×2 shifted for structures and 3×3 for energies, which are extrapolated from a Gaussian smearing of 0.2 eV. Each energy had a search for lower electronic states. rev-vdW-DF2's also tested for a magnet, and the other methods have spin only where it found one. Wavenumbers are with the slab held still, so by the reduced mass the stretch of a bond to one of its atoms is too low, by up to about half where that atom is much the lighter. Reactants and products are each at their lowest found, and apart, from runs that aren't among those timed here. For a metal complex that any cycle doses, a whole silane, H2, O2, O3 and N2O, that is only among the forms in which it lands from the gas. Atoms count as bonded within 1.22 times the sum of their covalent radii plus 0.1 Å, and hollows of different stacking aren't told apart.", "search": "The learned potential PET-MAD began 18 scans and 40 guesses with the bonds half made, and refined the lowest, which it also tried at 24 other places. Another learned potential climbed from 32 copies of the lowest tops. DFT tried 3 of the lowest paths, and a lower one may exist. Moves between sites and conformers are taken to be faster than the step. One calculator jumped between all these structures, which is the likely cause of any warning on its trajectory's energy.", "known_errors": ["Against 15 barriers of small molecules on Ru, Rh, Ir and NiAl, derived from measurements (three are those of functionals that match molecular beams, one of them RPBE), the mean absolute error was 0.41 eV (46% of the mean size) in rev-vdW-DF2, 0.50 (55%) in r²SCAN+rVV10, 0.35 (39%) in optB88-vdW and 0.16 (18%) in RPBE. On average rev-vdW-DF2 put the 7 from the gas 0.56 eV (77%) too low, the 5 splittings on the surface 0.29 eV (31%) too low and the 3 recombinations 0.28 eV (22%) too high. In rev-vdW-DF2, 29 differences between them of over 0.2 eV (0.87 on average) were 58% off, and 86% had the right sign. So rev-vdW-DF2 missed our pass mark (0.2 eV and 25%, with differences under 50% off and 85% right in sign). RPBE met it. Trends between faces are barely tested. No measured case had a halogen, a precursor or a large ligand, or was on Mo or a silicide.", "In all 26 whole reactions that were checked against tabulated enthalpies (of metal halides, carbonyls and RuO₄), all four methods put the way from the gaseous precursor to the film too far uphill, by a mean 1.6 to 1.9 eV a molecule (47% to 57% of the mean size). Their spread doesn't show this error, and how it's shared among the steps is unknown.", "A random 162 steps were searched again on PET-MAD alone, about three times as hard and from another seed. In rev-vdW-DF2 its top was over 0.1 eV lower (about 14% of a typical barrier) in 24, and that much higher in 11. Only 10 of the lower ones were converged saddles that lead to the products, and those were at most 0.5 eV lower.", "As a test of the program alone, VASP made r²SCAN+rVV10 single points on the same structures for 1099 steps of smaller fragments without spin. Its barriers differed from our DFT code's by a mean 0.004 eV (0.6% of their mean size), and by at most 0.03."], "outcome": "The top is a saddle that was converged on DFT's forces, with a negative curvature along its mode. DFT relaxations from its two sides gave the structures before and after it. Those could stop at 0.05 eV/Å, so either may be a shelf and no true minimum.", "top_above_the_reactants_eV": {"rev-vdW-DF2": 0.98, "r²SCAN+rVV10": 1.03, "optB88-vdW": 1.0, "RPBE": 0.97, "range": "0.06 eV, 6% of their mean size (0.05 eV without RPBE)"}, "reaction_energy_eV": {"rev-vdW-DF2": -0.27, "r²SCAN+rVV10": -0.3, "optB88-vdW": -0.25, "RPBE": -0.31, "range": "0.06 eV, 21% of their mean size (0.05 eV without RPBE)", "signs": "agree"}, "rates": {"about": "By transition-state theory, at kT/h over the highest in free energy of the top and the two sides, with no tunnelling, diffusion or count of equivalent paths. Where two fragments meet, a constant is per site, and is to be multiplied by both coverages. The adsorbate's atoms vibrate harmonically on a rigid slab, with imaginary modes and those under 50 cm⁻¹ raised to that, which understates the entropy of what is loosely bound.", "°C": [200, 300, 400], "forward": {"rev-vdW-DF2_zero_point_change_to_the_top_eV": -0.01, "rev-vdW-DF2_prefactor_over_the_top_at_300_°C_per_s": "2.6e+13", "log10_rate_constant_per_s": {"rev-vdW-DF2": [3.0, 4.9, 6.3], "r²SCAN+rVV10": [2.4, 4.4, 5.8], "optB88-vdW": [2.8, 4.7, 6.1], "RPBE": [3.1, 5.0, 6.3], "range": [0.7, 0.6, 0.5], "range_without_RPBE": [0.6, 0.5, 0.5]}}, "backward": {"rev-vdW-DF2_zero_point_change_to_the_top_eV": 0.05, "rev-vdW-DF2_prefactor_over_the_top_at_300_°C_per_s": "5.5e+10", "log10_rate_constant_per_s": {"rev-vdW-DF2": [-3.0, -0.7, 1.0], "r²SCAN+rVV10": [-3.9, -1.4, 0.3], "optB88-vdW": [-3.0, -0.7, 0.9], "RPBE": [-3.3, -0.9, 0.7], "range": [0.9, 0.7, 0.7], "range_without_RPBE": [0.9, 0.7, 0.7]}}}, "in_rev-vdW-DF2": {"apart": {"TaHCl4*": "Ta to 4 Al and 1 Ta; Cl to 1 Al (×3); H to 1 Al", "H*": "H to 2 Al", "TaCl4*": "Ta to 4 Al and 1 Ta; Cl to 1 Al (×4)", "H2*": "no bond to the slab"}, "along_the_path": {"before": {"eV_against_the_top_on_the_structures_mesh": -1.23, "parting_Ta1–H6_Å": 1.84, "forming_H6–H7_Å": 1.9, "bonded": "Ta to 4 Al and 1 Ta; Cl to 1 Al (×3); H to 1 Al"}, "top": {"eV_against_the_top_on_the_structures_mesh": 0.0, "parting_Ta1–H6_Å": 2.49, "forming_H6–H7_Å": 0.78, "bonded": "Ta to 4 Al and 1 Ta; Cl to 1 Al (×3)"}, "after": {"eV_against_the_top_on_the_structures_mesh": -1.24, "parting_Ta1–H6_Å": 5.23, "forming_H6–H7_Å": 0.75, "bonded": "Ta to 4 Al and 1 Ta; Cl to 1 Al (×4)"}}, "at_the_top": {"bonds_to_the_slab_Å": {"Ta1–Al(s)": [2.87, 3.03, 3.09, 3.17], "Ta1–Ta(s)": [2.9], "Cl2–Al(s)": [2.27], "Cl3–Al(s)": [2.47], "Cl5–Al(s)": [2.31]}, "own_bonds_Å": {"Ta1–Cl2": 2.59, "Ta1–Cl3": 2.47, "Ta1–Cl4": 2.38, "Ta1–Cl5": 2.56, "H6–H7": 0.78}, "bader_charge_e": -1.54, "bader_charges_e": {"Ta1": 1.3, "Cl2": -0.75, "Cl3": -0.7, "Cl4": -0.57, "Cl5": -0.75, "H6": -0.04, "H7": -0.04}, "work_function_eV": {"clean": 4.01, "with_it": 4.82}, "d_band_centre_of_the_bonded_atoms_when_clean_eV": 0.47, "largest_move_of_a_slab_atom_Å": 0.16, "wavenumbers_cm-1": "379i 44 46 62 74 97 114 129 151 160 194 209 235 252 261 267 318 430 523 603 3817", "structure_Å": "Ta1 0.00 0.00 1.70; Cl2 -1.59 -1.94 2.36; Cl3 -2.05 1.22 2.34; Cl4 0.90 -0.67 3.81; Cl5 1.02 2.25 2.37; H6 2.45 -0.41 1.82; H7 2.62 0.32 1.62; Ta(s) -0.21 0.09 -1.18; Al(s) 1.17 -2.11 0.15; Al(s) -1.65 2.17 0.09; Al(s) -1.60 -2.10 0.09; Al(s) 1.17 2.27 0.07"}}, "doubts": ["Some of these results are doubtful; see the notes after them."], "notes_on_the_results": {"doubts": ["TaCl4* had the program's warning on its electronic state: unconfirmed state.", "The minimum just before the top, with the reactants side by side, lies 0.28 eV below them apart, so the barrier from there is that much higher."]}, "run_times": ["a search for a fragment's poses with the learned potential PET-MAD (90 atoms): 675 s on 16 vCPUs (AMD EPYC).", "a search for a step's saddles with the learned potential PET-MAD (91 atoms): 1,821 s on 16 vCPUs (AMD EPYC).", "rev-vdW-DF2 search for a saddle and its ends in our DFT code, with the learned potential PET-MAD choosing the steps, 2 runs (91 atoms): 915 to 1,691 s each on 16 vCPUs (AMD EPYC, Intel Xeon).", "rev-vdW-DF2 relaxation of a slab in our DFT code (84 atoms): 35 s on 16 vCPUs (AMD EPYC).", "rev-vdW-DF2 single point on a slab in our DFT code, with a search for lower electronic states, 3 runs (84 to 91 atoms): 18 to 355 s each on 16 vCPUs (AMD EPYC).", "r²SCAN+rVV10 single point on a slab in our DFT code, with a search for lower electronic states, 2 runs (84 to 91 atoms): 126 to 147 s each on 16 vCPUs (AMD EPYC).", "optB88-vdW single point on a slab in our DFT code, with a search for lower electronic states, 2 runs (84 to 91 atoms): 29 to 51 s each on 16 vCPUs (AMD EPYC).", "RPBE single point on a slab in our DFT code, with a search for lower electronic states, 2 runs (84 to 91 atoms): 28 to 40 s each on 16 vCPUs (AMD EPYC).", "searches for saddles and their ends with a learned potential, and not DFT (91 atoms): 25 s on one shared H100.", "rev-vdW-DF2 force constants of an adsorbate by finite differences in our DFT code, 2 runs (91 atoms): 484 to 568 s each on 16 vCPUs (AMD EPYC, Intel Xeon)."]}